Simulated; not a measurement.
{"formula": "FeRhPdCu", "space_group": "F-43m", "property": "band gap", "method": {"name": "HSE06, without phonons or spin–orbit coupling", "program": "dft", "known_error": "In our tests HSE06 closed several narrow gaps, of up to 0.3 eV, and an optical one of 0.75 eV. A zero can also be false where the real crystal has a lower symmetry."}, "notes": ["The remaining notes are on the crystal's structure and ground state.", "r²SCAN puts the magnetic metals Cr, Fe and Co too low in energy beside many of their compounds, so one that has been made can seem unstable, most of all where that element is among its competing phases.", "r²SCAN can give a metal moments that are too large, or that the real one lacks, and can choose the wrong order."], "caution": "The crystal's structure or ground state is in some doubt; see the notes after the results.", "values": {"band_gap_eV": 0.0}, "structure": {"cell": {"a": 5.959}, "sites": [["Fe", "4a", 0, 0, 0], ["Rh", "4c", 0.25, 0.25, 0.25], ["Pd", "4d", 0.75, 0.75, 0.75], ["Cu", "4b", 0.5, 0.5, 0.5]], "relaxed_in": "r²SCAN", "starting_structure": "a calculated one from the Alexandria database"}, "ground_state": {"method": "r²SCAN", "program": "dft", "energy_above_hull_meV_per_atom": 49, "band_gap_eV": 0.0, "magnetic_order": "ferromagnetic"}, "notes_on_the_results": {"notes": ["Neither spin has a gap at the Fermi level in HSE06.", "The remaining notes are on the crystal's structure and ground state.", "The ground state leaves out spin–orbit coupling, which is strong on Rh, and can change or remove the moments, and with them the order and any gap."]}, "run_times": {"this_property": ["HSE06 single point with band energies (4 atoms, 7×7×7 k-mesh, bands at 10 k-points, spin-polarised): 32 s on 16 vCPUs (AMD EPYC).", "HSE06 single point (4 atoms, 7×7×7 k-mesh, spin-polarised): 20 s on 16 vCPUs (AMD EPYC).", "Together these used 14 vCPU-minutes."]}}